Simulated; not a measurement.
{"formula": "ZnNpF6", "space_group": "Fm-3m", "property": "magnetic ground state among collinear orders", "method": {"name": "r²SCAN", "program": "dft", "known_error": "On compounds of Ce, Yb and the actinides in our tests, it told rightly whether a magnet has a net moment or is an antiferromagnet in 29 of 41, and gave moments to 30 of 43 that have no magnetic order."}, "notes": ["The moments are spins alone, and a site's is that within a sphere whose radius is about 0.4 of its atom's shortest bond.", "The values with spin–orbit coupling rest on a further run, with no atom moved and the spins started along c. All the others leave it out. A small change in an actinide's spin doesn't show that the coupling matters little.", "A partly filled 5f shell has several states in r²SCAN, and a calculation can end in one that is up to 0.1 eV per atom above the lowest, with another gap and another ranking of the magnetic orders.", "The moments on neptunium are the spins alone, without the orbital moment, which opposes the spin and is usually as large or larger. The real moments on neptunium, and their order, may be quite different, or they may vanish.", "r²SCAN puts the filled 5f levels of neptunium too high and the empty ones too low, so the real gap may be much wider than r²SCAN's, as it was by 1.5 to 2 eV in our tests of three dioxides.", "With spin–orbit coupling a gap in r²SCAN is usually too narrow, so it needn't be nearer the real one than the gap without."], "caution": "Some of these results are doubtful; see the notes after them.", "values": {"magnetic_order": "ferromagnetic", "kind_of_order_is_decided_in_this_method": false, "net_moment_μB_per_formula_unit": 3.0, "magnetisation_T": 0.24, "site_moments_μB": {"Np": 2.58}, "with_spin_orbit": {"sizes_of_spin_moments_μB": {"Np": 2.45}, "net_spin_moment_μB_per_formula_unit": 2.87}, "without_it_on_the_same_k_points": {"sizes_of_spin_moments_μB": {"Np": 2.58}, "net_spin_moment_μB_per_formula_unit": 3.0}}, "structure": {"cell": {"a": 8.368}, "sites": [["Zn", "4a", 0, 0, 0], ["Np", "4b", 0.5, 0.5, 0.5], ["F", "24e", 0.2407, 0, 0]], "relaxed_in": "r²SCAN", "starting_structure": "a calculated one from the Alexandria database"}, "ground_state": {"method": "r²SCAN", "program": "dft", "energy_above_hull_meV_per_atom": 45}, "notes_on_the_results": {"notes": ["By their coarse meshes of k-points, the list's energies can be several meV off.", "The magnetic order is undecided, since the lowest states are too close to rank with confidence. One of them has opposed spins and no net moment, and the values are for another.", "No state is clearly lower than this one, of those found from five collinear starts. The list's distances and energies, per Np, are from rougher runs with fewer k-points, on the structure relaxed from parallel spins. With the full k-points, and relaxed only where that promised a gain, the best other state (spins opposed in 2/3 of the pairs at 5.92 Å) lies 0.2 meV per Np lower. That is so slight that parallel spins are shown by convention. The list leaves out the state without moments, which lies at +2519. In the list, the state at +697 is a metal."]}}